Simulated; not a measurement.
{"series": "Defects on Ga's site in GaP, at a charge of 0, as scatterers of heat", "what_changes": "the guest", "about": "These values are gathered from the members' own records, and the series may have further members that aren't given here. A pair of members is compared in the methods that have both. The methods disagree on it if two put it in opposite orders, each by more than any stated margin, and it's otherwise too close to tell if one is within that margin. Signs are counted likewise. A percentage is null where the mean size is within the margin. Agreement between methods doesn't show that they're right.", "quantities": [{"quantity": "the thermal resistivity that 1e20 defects per cm³ add at 300 K, in m K/kW", "methods_and_checks": ["Each value is from VASP's force constants in that method, our T-matrix for one defect, and phono3py's Boltzmann equation, with our own sum over the three lowest branches. HSE06 and PBEsol take part of their force constants from r²SCAN, so the three aren't independent. Scattering by free carriers is left out, and for dopants that give them the measured added resistivity is typically four times r²SCAN's. For other impurities r²SCAN's is typically off by a factor of 1.6, either way. Both missed our pass mark of 1.5. Defects nearly always lower the conductivity, so the tally of signs says little here."], "members": [{"member": "B", "r²SCAN": 6.77, "HSE06": 6.76, "PBEsol": 7.75}, {"member": "Al", "r²SCAN": 3.25, "HSE06": 3.19, "PBEsol": 3.62}, {"member": "V", "r²SCAN": 5.36, "HSE06": 5.38, "PBEsol": 6.87}, {"member": "As", "note": "It's rough in HSE06 and PBEsol, for a reason that its own record gives.", "r²SCAN": 27.5, "HSE06": 27.5, "PBEsol": 25.2}, {"member": "Y", "r²SCAN": 20.5, "HSE06": 19.1, "PBEsol": 21.2}, {"member": "In", "r²SCAN": 9.85, "HSE06": 9.41, "PBEsol": 9.77}, {"member": "Sb", "note": "It's rough in every method, for a reason that its own record gives.", "r²SCAN": 38.3, "HSE06": 40.6, "PBEsol": 33.8}, {"member": "La", "note": "It's rough in r²SCAN and PBEsol, for a reason that its own record gives.", "r²SCAN": 26.2, "HSE06": 24.1, "PBEsol": 27.0}, {"member": "Ta", "r²SCAN": 17.6, "HSE06": 17.4, "PBEsol": 18.2}], "agreement": {"all methods": {"on_each_member's_sign": {"agree": 9, "disagree": 0}, "on_each_pair's_order": {"agree": 35, "disagree": 1}}, "HSE06 against r²SCAN": {"on_each_member's_sign": {"agree": 9, "disagree": 0}, "on_each_pair's_order": {"agree": 36, "disagree": 0}, "mean_difference": -0.21, "mean_absolute_difference_as_percent_of_the_mean_size": 4.2, "mean_absolute_difference_in_changes_between_members_as_percent_of_their_mean_size": 9.0}, "PBEsol against r²SCAN": {"on_each_member's_sign": {"agree": 9, "disagree": 0}, "on_each_pair's_order": {"agree": 35, "disagree": 1}, "mean_difference": -0.213, "mean_absolute_difference_as_percent_of_the_mean_size": 7.6, "mean_absolute_difference_in_changes_between_members_as_percent_of_their_mean_size": 14.0}}}, {"quantity": "the fall in the conductivity, as a mean over directions, at 300 K with 1e20 defects per cm³, in per cent", "methods_and_checks": ["Each value is from VASP's force constants in that method, our T-matrix for one defect, and phono3py's Boltzmann equation, with our own sum over the three lowest branches. HSE06 and PBEsol take part of their force constants from r²SCAN, so the three aren't independent. Scattering by free carriers is left out, and for dopants that give them the measured added resistivity is typically four times r²SCAN's. For other impurities r²SCAN's is typically off by a factor of 1.6, either way. Both missed our pass mark of 1.5. Defects nearly always lower the conductivity, so the tally of signs says little here."], "members": [{"member": "B", "r²SCAN": 41.0, "HSE06": 43.3, "PBEsol": 43.2}, {"member": "Al", "r²SCAN": 25.0, "HSE06": 26.5, "PBEsol": 26.2}, {"member": "V", "r²SCAN": 35.5, "HSE06": 37.8, "PBEsol": 40.3}, {"member": "As", "note": "It's rough in HSE06 and PBEsol, for a reason that its own record gives.", "r²SCAN": 73.8, "HSE06": 75.7, "PBEsol": 71.2}, {"member": "Y", "r²SCAN": 67.8, "HSE06": 68.3, "PBEsol": 67.6}, {"member": "In", "r²SCAN": 50.3, "HSE06": 51.5, "PBEsol": 49.0}, {"member": "Sb", "note": "It's rough in every method, for a reason that its own record gives.", "r²SCAN": 79.7, "HSE06": 82.1, "PBEsol": 76.8}, {"member": "La", "note": "It's rough in r²SCAN and PBEsol, for a reason that its own record gives.", "r²SCAN": 72.9, "HSE06": 73.2, "PBEsol": 72.6}, {"member": "Ta", "r²SCAN": 64.3, "HSE06": 66.3, "PBEsol": 64.2}], "agreement": {"margin": 1.0, "all methods": {"on_each_member's_sign": {"agree": 9, "disagree": 0}, "on_each_pair's_order": {"agree": 35, "disagree": 1}}, "HSE06 against r²SCAN": {"on_each_member's_sign": {"agree": 9, "disagree": 0}, "on_each_pair's_order": {"agree": 35, "disagree": 0, "too_close_to_tell": 1}, "mean_difference": 1.6, "mean_absolute_difference_as_percent_of_the_mean_size": 2.8, "mean_absolute_difference_in_changes_between_members_as_percent_of_their_mean_size": 4.0}, "PBEsol against r²SCAN": {"on_each_member's_sign": {"agree": 9, "disagree": 0}, "on_each_pair's_order": {"agree": 35, "disagree": 0, "too_close_to_tell": 1}, "mean_difference": 0.0889, "mean_absolute_difference_as_percent_of_the_mean_size": 3.1, "mean_absolute_difference_in_changes_between_members_as_percent_of_their_mean_size": 12.1}}}, {"quantity": "the guest's mean stiffness against being moved alone, as a change in per cent from that of the atom that it replaces", "methods_and_checks": ["Each value is from VASP's force constants in that method, our T-matrix for one defect, and phono3py's Boltzmann equation, with our own sum over the three lowest branches. HSE06 and PBEsol take part of their force constants from r²SCAN, so the three aren't independent. Scattering by free carriers is left out, and for dopants that give them the measured added resistivity is typically four times r²SCAN's. For other impurities r²SCAN's is typically off by a factor of 1.6, either way. Both missed our pass mark of 1.5."], "members": [{"member": "B", "r²SCAN": 0.0, "HSE06": 4.0, "PBEsol": 5.0}, {"member": "Al", "r²SCAN": 7.0, "HSE06": 4.0, "PBEsol": 4.0}, {"member": "V", "r²SCAN": 21.0, "HSE06": 16.0, "PBEsol": 27.0}, {"member": "As", "note": "It's rough in HSE06 and PBEsol, for a reason that its own record gives.", "r²SCAN": -21.0, "HSE06": -17.0, "PBEsol": -18.0}, {"member": "Y", "r²SCAN": 3.0, "HSE06": 1.0, "PBEsol": 1.0}, {"member": "In", "r²SCAN": -3.0, "HSE06": -4.0, "PBEsol": -4.0}, {"member": "Sb", "note": "It's rough in every method, for a reason that its own record gives.", "r²SCAN": -17.0, "HSE06": -16.0, "PBEsol": -16.0}, {"member": "La", "note": "It's rough in r²SCAN and PBEsol, for a reason that its own record gives.", "r²SCAN": -11.0, "HSE06": -11.0, "PBEsol": -13.0}, {"member": "Ta", "r²SCAN": 61.0, "HSE06": 55.0, "PBEsol": 67.0}], "agreement": {"margin": 2.0, "all methods": {"on_each_member's_sign": {"agree": 7, "disagree": 0, "too_close_to_tell": 2}, "on_each_pair's_order": {"agree": 33, "disagree": 1, "too_close_to_tell": 2}}, "HSE06 against r²SCAN": {"on_each_member's_sign": {"agree": 7, "disagree": 0, "too_close_to_tell": 2}, "on_each_pair's_order": {"agree": 33, "disagree": 1, "too_close_to_tell": 2}, "mean_difference": -0.889, "mean_absolute_difference_as_percent_of_the_mean_size": 18.1, "mean_absolute_difference_in_changes_between_members_as_percent_of_their_mean_size": 15.9}, "PBEsol against r²SCAN": {"on_each_member's_sign": {"agree": 7, "disagree": 0, "too_close_to_tell": 2}, "on_each_pair's_order": {"agree": 33, "disagree": 1, "too_close_to_tell": 2}, "mean_difference": 1.44, "mean_absolute_difference_as_percent_of_the_mean_size": 20.1, "mean_absolute_difference_in_changes_between_members_as_percent_of_their_mean_size": 16.1}}}]}